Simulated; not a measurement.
{"formula": "KGaH4", "space_group": "Pnma", "property": "lattice thermal conductivity", "of": {"temperature_K": 600}, "method": {"name": "the phonons' Boltzmann equation with three-phonon, four-phonon and isotope scattering, and wave-like tunnelling between branches, on forces from r²SCAN", "program": "Our DFT code, phono3py 4.13 and FourPhonon 1.3, with our own scripts for the force constants", "known_error": "In our tests near 300 K, some in PBEsol, crystals that were too anharmonic for this method or had imaginary modes came out at 0.3 to 4 times the measured value."}, "notes": ["Wavevectors q are in the reciprocal axes of the conventional cell.", "The remaining notes are on the crystal's structure and ground state.", "The gap in r²SCAN is typically 20 to 30% too narrow, by our tests."], "caution": "Some of these results are doubtful; see the notes after them.", "values": {"conductivity_W_per_m_K": null}, "structure": {"cell": {"a": 8.944, "b": 5.511, "c": 7.213}, "sites": [["K", "4c", 0.1793, 0.25, 0.1651], ["Ga", "4c", 0.0668, 0.25, 0.6905], ["H", "4c", 0.1998, 0.25, 0.546], ["H", "4c", 0.4078, 0.25, 0.904], ["H", "8d", 0.0835, 0.0175, 0.8198]], "relaxed_in": "r²SCAN", "starting_structure": "a measured one, of the deuterated compound, from the Crystallography Open Database"}, "ground_state": {"method": "r²SCAN", "program": "our DFT code", "energy_above_hull_meV_per_atom": 0, "magnetic_order": "none"}, "notes_on_the_results": {"notes": ["The conductivity isn't settled, since in displacements as large as thermal motion's at 600 K the cubic forces are 33.5% of the harmonic ones, and we trust force constants of the lattice at rest only up to 30%. The fitted force constants give no imaginary phonon.", "The calculation gives its phonons a mean width of 48.2% of their frequencies, counting none as over 100%, which is too wide for the method, whose limit is 8%. That width may be the method's error, since the crystal has stiff bonds, with phonons up to 1904 cm⁻¹, and where such bonds swing, as in a molecular ion, this method can overstate four-phonon scattering. Without four-phonon scattering, whose calculated rates are unsure once they are so high, the mean width would be 7.0%. The solution itself came to 1.38 W/(m K), as a mean over directions. That and the figures below may be far off, and count as no values. In our tests, crystals that were too anharmonic mostly came out at 0.4 to 0.9 times their measured conductivities, but CuI at 4 times. The force constants were fitted to the forces in 58 randomly displaced supercells, with Born charges found by perturbation theory in our DFT code with r²SCAN.", "By direction, the solution came to 1.65 W/(m K) along a, 1.19 along b and 1.29 along c.", "The heat capacity is 2.10 MJ/(m³ K). In displacements as large as classical thermal motion's, the cubic forces are 33% of the harmonic ones. The strongest bonds set that figure, which says little of a loosely held atom. Over all the modes, most of which carry little heat, the phonons' widths are on average 48.2% of their frequencies, and would be 7.0% without four-phonon scattering. Four-phonon collisions make 51% of the scattering of those that carry the heat.", "Half of the heat is carried by phonons below 33 cm⁻¹, and nine tenths below 85, in a spectrum that reaches 1904 and whose widest gap runs from 852 to 1770. Half is carried by free paths of over 2.1 nm, in modes that hold 0.84% of the heat capacity. Half is carried by phonons that are faster than 1.8 km/s, and half by those that live longer than 1.0 ps. These medians follow whichever modes still carry the heat, so more scattering can raise them.", "By frequency, in steps of 20 cm⁻¹ from zero, the shares of the heat are 14, 46, 21, 8, 3, 3 and 1%, with 4% above 140. By branch, counted from the lowest at each wavevector, the first 6 carry 24, 24, 25, 3, 4 and 2%, and the other 66 together 18%.", "These are the 8 modes with the largest shares of the heat on this mesh of 245 wavevectors, each with its number of equivalent wavevectors, its frequency, speed and lifetime, and their joint share: branch 3 at q = (1/5, 0, 0), ×2, 24 cm⁻¹, 3.2 km/s, 4.5 ps, 5.6%; branch 2 at q = (1/5, 1/7, 1/7), ×8, 27 cm⁻¹, 2.3 km/s, 1.6 ps, 3.4%; branch 3 at q = (0, 0, 1/7), ×2, 24 cm⁻¹, 3.5 km/s, 2.6 ps, 3.1%; branch 3 at q = (1/5, 0, 1/7), ×4, 32 cm⁻¹, 3.0 km/s, 1.6 ps, 2.9%; branch 3 at q = (0, 1/7, 1/7), ×4, 32 cm⁻¹, 2.8 km/s, 1.4 ps, 2.4%; branch 2 at q = (1/5, 0, 1/7), ×4, 21 cm⁻¹, 2.1 km/s, 2.7 ps, 2.3%; branch 2 at q = (0, 0, 1/7), ×2, 13 cm⁻¹, 1.9 km/s, 6.5 ps, 2.2%; branch 3 at q = (0, 1/7, 0), ×2, 27 cm⁻¹, 3.0 km/s, 1.6 ps, 2.1%. The modes nearest Γ also stand for the longer waves that the mesh misses, so their shares, and those of the lowest frequencies, depend on the mesh. The four-phonon rates are sampled at random, so the lifetime and share of a mode that is scattered mostly that way can be far off.", "It would be 21% higher without four-phonon scattering, the same with one isotope of each element, and the same by relaxation times. Tunnelling between modes gives 90% of it, or 1.2 W/(m K), which is left out of the shares of the heat above. In grains of 100 nm, whose walls scatter every phonon, it is 1.37 W/(m K), or 99% as much. That includes 1.2 W/(m K) of tunnelling, which was calculated again with the walls' scattering added to the modes' widths. Of the heat in those grains, tunnelling aside, half is carried below 34 cm⁻¹ and nine tenths below 88, and the lowest three branches carry 71%. With tunnelling, the conductivity within such a grain is 1.64 W/(m K) along a, 1.19 along b and 1.28 along c. Tunnelling isn't calculated again for the mean values without four-phonon scattering and with one isotope of each element, but is held at 1.2 W/(m K).", "By the fitted force constants, the lowest optical mode at Γ is 50 cm⁻¹, moving the atoms mostly along a, with 67% of its kinetic energy on Ga and 27% on K; and the lowest mode of the waves that double the cell, at q = (0, 0, 1/2), is 33 cm⁻¹, moving the atoms mostly along b, with 61% of its kinetic energy on Ga and 36% on K. Under 40 cm⁻¹ the fit can be off by tens of cm⁻¹, and can hide a weak instability. A mode can be low because its atoms are heavy, so these shares needn't show which atom is held most loosely.", "At 600 K its phonons are strongly damped. Heat then also shifts their frequencies, which is left out, and can change the value by a third or more. The widths and the four-phonon share may be too high, and the conductivity too low, since the crystal has stiff bonds, with phonons up to 1904 cm⁻¹, and where such bonds swing, as in a molecular ion, this method can overstate four-phonon scattering. Hydrogen's zero-point motion is large, and its effect on the force constants is left out. In our test, r²SCAN gave LiH 1.5 times its measured conductivity, and NaH 3 times a pressed pellet's.", "A separate calculation of its harmonic spectrum, by frozen waves, found no imaginary mode at its own wavevectors.", "The remaining notes are on the crystal's structure and ground state.", "An estimate puts this formula's other structure higher. It rests on a stored DFT result in ABINIT's r²SCAN, shifted by a fit to the scale of our DFT code's r²SCAN. Only the shift depends on a structure that a learned potential relaxed."]}, "run_times": {"this_property": ["Drawing of randomly displaced supercells: 3 s on 4 vCPUs (Intel Xeon).", "Our DFT code, r²SCAN single point, 62 runs: from 7 s (72 atoms, 6 k-points) to 28 s (120 atoms, 12 k-points) on 16 vCPUs (AMD EPYC), summing to 13 min.", "Our DFT code, r²SCAN DFPT permittivity and Born charges with their ground state (24 atoms, 36 k-points, further k-points of its own for the field's response): 9 s on 16 vCPUs (AMD EPYC).", "phono3py and FourPhonon, phonon Boltzmann transport with three-phonon scattering and randomly sampled four-phonon processes, after a fit of force constants to given forces (24 atoms, 245 three-phonon q-points): 4.4 min on 16 vCPUs (Intel Xeon).", "Together these used 4.7 vCPU-hours."]}}